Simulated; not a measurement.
{"reaction": "[VCl(H₂O)₅]²⁺ + Cl⁻ ⇌ [VCl₂(H₂O)₄]⁺ + H₂O", "what": "Binding of Cl⁻, to give V(III) with 2 × chloride, at a net charge of +1", "ligand": {"name": "chloride", "as_a_neutral_molecule": "HCl", "SMILES_without_its_movable_protons,_and_with_its_donors_numbered": "[Cl-:1]"}, "about": "An equilibrium in water at 25 °C and infinite dilution, of the sort that decides what wet etches, cleans and polishes dissolve and keep in solution. A complex here has one central atom, and is given in its lowest form found, with whatever number of bound waters that has. Ions and ligands are crossed to fill series, so many of these species would really precipitate, polymerise or react further, or form too slowly to be seen, and none of that is considered.", "series": ["Binding of Cl⁻, to give M(III) with 2 × chloride, at a net charge of +1", "Binding of L, with a charge of −1, to give V(III) with 2 × L, at a net charge of +1", "Binding of Cl⁻, to give V(III) with n × chloride, at a net charge of +3 − n"], "method": {"solvent": "There are two models of the water, both inside a continuum. The fuller one gives each solute 12 explicit outer waters, beyond any that are bound to its centre. The other has no outer waters. The continuum has no hydrogen bonds, and hydrates small or highly charged ions too weakly, so without outer waters a reaction that neutralises charge is often too favourable by many powers of ten.", "structures": "The learned potential OrbMol-v2, with a cheap continuum and corrections from DFT, searched the number of bound waters, the donors, the protons' places, the shape and the conformation. The lowest forms were then relaxed in B3LYP-D4 by PySCF, in C-PCM water with SMD's radii, with def2-SVP on H to F, def2-TZVP on heavier atoms (less the main groups' f functions), and diffuse functions on N, chalcogens and halogens. They were ranked by their free energy in ωB97M-V, the main method, less 8 kJ/mol for each bound water, which is our estimate of its gain from outer waters. The lowest was given outer waters, as were any close second and any likely form with one or two more bound waters, which may last only among outer ones. The lowest of those was then taken, by that method and the potential's vibrations, or by DFT's own where those were in doubt. It's used in every method. The model with no outer waters uses the form from which that cluster was begun, which needn't be its own lowest. Except under its clusters, a species is described below as it is with no outer waters.", "outer_waters": "The learned potential searched about 250 arrangements of the outer waters on that form, and B3LYP-D4 relaxed the whole of the likeliest cluster in which the solute keeps its protons and ligands. Its vibrations are from one-sided differences of DFT's forces, less the potential's estimate of their anharmonic error. A solute X has the chemical potential of X(H₂O)₁₂, less that of (H₂O)₁₂ at a twelfth of the liquid's concentration. One minimum so stands for the liquid's many arrangements. Bound waters may come off as it relaxes, which leaves more than 12 outer ones, and those further ones are subtracted at water's own chemical potential. The solute's conformation isn't searched again among the waters, so it may keep an inner hydrogen bond that they would really open. A free ligand, or an ion with only water's ligands, usually has the mean of two or three independent searches. Any CCSD(T) value with outer waters is ωB97M-V's, plus what CCSD(T) changes in the reaction without them, in which each proton is for this counted as H₃O⁺ less H₂O. There is none if a species has another form among the waters.", "free_energies": "All methods share the terms for nuclear motion: a rigid rotor with B3LYP-D4's unscaled harmonic vibrations, from differences of its forces, with Grimme's free-rotor entropy for modes under about 100 cm⁻¹. Small imaginary wavenumbers, which waters' nearly free turns often give, count as real. The terms include the spin's multiplicity and the symmetry number, which for a complex and its clusters is that of its donors on the nearest ideal polyhedron, halved if it's chiral and its ligand isn't. A linear complex has the whole molecule's, if that is larger. Other forms, conformers and orbital degeneracy aren't counted. Solutes are at 1 mol/L, and water is the pure liquid.", "energies": "Final energies are single points by PySCF, in the def2-TZVPD basis with density fitting, in SMD's continuum of water at 25 °C, with SMD18's radii for Br and I and at least 2 Å for each metal. Elements past Kr have def2's scalar-relativistic core potentials, and there is no other relativity, no spin–orbit coupling and no counterpoise correction. The second continuum is C-PCM, with 1.2 times the van der Waals radii (1.32 Å for H, and at least 2.4 Å for metals) and no surface tensions. The values in a vacuum are on the same structures. There most ions with two or more negative charges don't bind their last electrons, which only the basis holds in. Open shells are unrestricted. Several fillings of the centre's open shell were tried where its levels lie close.", "water": "With outer waters, a water molecule's chemical potential is the step from (H₂O)₁₂ to (H₂O)₁₃, by the means of about 16 searches of each. Without them, it's that of one molecule in the continuum, at 55.34 mol/L.", "properties": "Charges, spins and Wiberg's bond orders are of ωB97M-V's orbitals in SMD, in intrinsic atomic orbitals that are built on the free atoms' Hartree–Fock orbitals. The frontier levels are that calculation's too, where the lowest empty one is often a diffuse state, and the dipole is about the centre of mass.", "tests": "Of 464 species that were searched again with twice the starts, 13 came out over 14 kJ/mol lower with outer waters, which is 2.5 powers of ten in a constant, and 13 as much higher. The largest fall was 25 kJ/mol. Of 925 searches of outer waters on ions that had several, 1 ended over 25 kJ/mol above their middle one, or the lower of two. Such a stray is left out, but wouldn't be noticed in a complex with a ligand, which nearly always has only one. In 189 reactions with no outer waters, ωB97M-V/def2-QZVPPD was 2.9 kJ/mol from the main method on average (4.2% of their free energies' mean size). In 189 reactions with no outer waters, ωB97M-V by Psi4 was 0.9 kJ/mol from the main method on average (1.3% of their free energies' mean size).", "runs": "The runs below include those on rival forms, whose warnings needn't apply to the forms that are used."}, "results": [{"model": "with 12 outer waters", "equation": "[VCl(H₂O)₅]²⁺ + Cl⁻ ⇌ [VCl₂(H₂O)₄]⁺ + H₂O", "known_error": "Against 553 binding constants that were measured, or follow from measured constants, ωB97M-V's values with 12 outer waters were 2.5 powers of ten off on average (50% of their mean size), with a mean error of +1.8. The other methods' average misses were: PBE0-D3(BJ) 3.3, r²SCAN-D4 2.9, CCSD(T) 2.5 (on 131). Between like-charged cases that differ only in the ion or the ligand, the 2741 changes were off by 67% of their measured mean size, and 92% of the 1754 of a power of ten or more had the right sign. Within one oxidation state, the 2708 changes were off by 67% of their measured mean size, and 92% of the 1736 of a power of ten or more had the right sign. The check of ωB97M-V, whose marks were 2 powers of ten, 50% and 85%, was missed. For the 270 with a ligand that we class, like this one, as binding by one donor, the mean error was +0.3, with a standard deviation of 1.9. For the 137 with this case's charges, the mean error was +1.3, with a standard deviation of 2.0. For the 39 with this ligand, the mean error was −1.0, with a standard deviation of 2.0. Too few have this ion to give an error for those.", "scatter": "Independent searches of one solute's outer waters scatter by about 6 kJ/mol, which here is a standard deviation of about 1.5 in the value.", "log₁₀ K of binding": {"ωB97M-V": -1.5, "PBE0-D3(BJ)": -2.2, "r²SCAN-D4": -1.5}, "agreement": "The 3 methods agree in sign, and span 0.7, or 47% of ωB97M-V's value. They share the structures and the model of the water, whose errors aren't in that spread."}, {"model": "with no outer waters", "equation": "[VCl(H₂O)₅]²⁺ + Cl⁻ ⇌ [VCl₂(H₂O)₄]⁺ + H₂O", "known_error": "Against 553 binding constants that were measured, or follow from measured constants, ωB97M-V's values with no outer waters were 9.3 powers of ten off on average (185% of their mean size), with a mean error of +9.3. The other methods' average misses were: PBE0-D3(BJ) 10.0, r²SCAN-D4 10.1, LC-ωPBE-D3(BJ) 10.4, CCSD(T) 9.1 (on 188). Between like-charged cases that differ only in the ion or the ligand, the 2741 changes were off by 121% of their measured mean size, and 93% of the 1754 of a power of ten or more had the right sign. Within one oxidation state, the 2708 changes were off by 120% of their measured mean size, and 93% of the 1736 of a power of ten or more had the right sign. The check of ωB97M-V, whose marks were 2 powers of ten, 50% and 85%, was missed. For the 270 with a ligand that we class, like this one, as binding by one donor, the mean error was +6.9, with a standard deviation of 5.1. For the 137 with this case's charges, the mean error was +7.7, with a standard deviation of 4.2. For the 39 with this ligand, the mean error was +8.3, with a standard deviation of 4.2. Too few have this ion to give an error for those.", "log₁₀ K of binding": {"ωB97M-V": 7.9, "PBE0-D3(BJ)": 8.7, "r²SCAN-D4": 8.7, "LC-ωPBE-D3(BJ)": 8.4}, "agreement": "The 4 methods agree in sign, and span 0.8, or 10% of ωB97M-V's value. They share the structures and the model of the water, whose errors aren't in that spread.", "in_another_continuum": {"ωB97M-V in C-PCM": 8.5}}], "free_energy's_parts_kJ_per_mol": {"ωB97M-V energy in a vacuum": -909.0, "ωB97M-V SMD solvation": 861.9, "B3LYP-D4 nuclear motion, with spin and symmetry": 2.3, "total with no outer waters": -44.8, "ωB97M-V change to the model with outer waters": 53.3, "total with 12 outer waters": 8.5}, "species": [{"species": "[VCl(H₂O)₅]²⁺", "spin": "triplet", "spins_tried": ["triplet"], "ωB97M-V_⟨S²⟩": 2.007, "coordination_number": 6, "shape": "octahedral", "opposite_each_other": ["Cl and H₂O", "H₂O and H₂O", "H₂O and H₂O"], "bonds_to_the_centre": [{"donor": "Cl", "B3LYP-D4_lengths_Å": [2.29], "ωB97M-V_bond_orders": [0.71]}, {"donor": "H₂O", "B3LYP-D4_lengths_Å": [1.999, 2.008, 2.053, 2.064, 2.106], "ωB97M-V_bond_orders": [0.42, 0.41, 0.35, 0.34, 0.28]}], "ωB97M-V_charges_e": {"V": 1.47, "Cl": -0.54, "H₂O, on average": 0.22}, "ωB97M-V_spin_on_the_centre": 1.97, "most_positive_proton": {"on": "O", "ωB97M-V_charge_e": 0.459, "B3LYP-D4_bond_length_Å": 0.972}, "ωB97M-V_levels_eV": {"highest filled": -10.255, "lowest empty": -1.229}, "ωB97M-V_dipole_D": 13.97, "ωB97M-V_SMD_solvation_energy_kJ_per_mol": -978.7, "B3LYP-D4_zero_point_energy_kJ_per_mol": 328.2, "symmetry_number": 4, "searched": {"relaxations by the learned potential": 132, "constitutions ranked by DFT": 4, "forms that DFT began to relax": 7}, "other_forms": [{"form": "[VCl(H₂O)₆]²⁺", "spin": "triplet", "shape": "capped trigonal prismatic", "donors": {"Cl": 1, "H₂O": 6}, "free_energy_above_it_with_no_outer_waters_kJ_per_mol": {"ωB97M-V": 38.6, "PBE0-D3(BJ)": 44.5, "r²SCAN-D4": 34.7, "LC-ωPBE-D3(BJ)": 48.2}}], "its_clusters_with_outer_waters": [{"hydrogen_bonds_given_to_the_outer_waters": 9, "hydrogen_bonds_taken_from_them": 2, "ωB97M-V_charge_on_them_e": 0.78, "B3LYP-D4_bonds_to_the_centre_Å": {"Cl": [2.383], "H₂O": [1.992, 2.017, 2.02, 2.024, 2.092]}, "ωB97M-V_chemical_potential_less_that_with_no_outer_waters_kJ_per_mol": -68.8}]}, {"species": "Cl⁻", "spin": "singlet", "ωB97M-V_most_negative_donor's_charge_e": -1.0, "ωB97M-V_levels_eV": {"highest filled": -8.9, "lowest empty": 2.17}, "ωB97M-V_dipole_D": 0.0, "ωB97M-V_SMD_solvation_energy_kJ_per_mol": -269.7, "B3LYP-D4_zero_point_energy_kJ_per_mol": 0.0, "symmetry_number": 1, "its_clusters_with_outer_waters": [{"hydrogen_bonds_given_to_the_outer_waters": 0, "hydrogen_bonds_taken_from_them": 4, "ωB97M-V_charge_on_them_e": -0.25, "ωB97M-V_chemical_potential_less_that_with_no_outer_waters_kJ_per_mol": -32.2}, {"hydrogen_bonds_given_to_the_outer_waters": 0, "hydrogen_bonds_taken_from_them": 4, "ωB97M-V_charge_on_them_e": -0.27, "ωB97M-V_chemical_potential_less_that_with_no_outer_waters_kJ_per_mol": -30.5}, {"hydrogen_bonds_given_to_the_outer_waters": 0, "hydrogen_bonds_taken_from_them": 4, "ωB97M-V_charge_on_them_e": -0.26, "ωB97M-V_chemical_potential_less_that_with_no_outer_waters_kJ_per_mol": -31.9}]}, {"species": "[VCl₂(H₂O)₄]⁺", "spin": "triplet", "spins_tried": ["triplet"], "ωB97M-V_⟨S²⟩": 2.008, "coordination_number": 6, "shape": "octahedral", "opposite_each_other": ["Cl and Cl", "H₂O and H₂O", "H₂O and H₂O"], "bonds_to_the_centre": [{"donor": "Cl", "B3LYP-D4_lengths_Å": [2.338, 2.343], "ωB97M-V_bond_orders": [0.59, 0.58]}, {"donor": "H₂O", "B3LYP-D4_lengths_Å": [2.048, 2.051, 2.063, 2.067], "ωB97M-V_bond_orders": [0.37, 0.37, 0.35, 0.34]}], "ωB97M-V_charges_e": {"V": 1.39, "Cl, on average": -0.6, "H₂O, on average": 0.2}, "ωB97M-V_spin_on_the_centre": 1.96, "most_positive_proton": {"on": "O", "ωB97M-V_charge_e": 0.451, "B3LYP-D4_bond_length_Å": 0.973}, "ωB97M-V_levels_eV": {"highest filled": -9.858, "lowest empty": -1.078}, "ωB97M-V_dipole_D": 2.94, "ωB97M-V_SMD_solvation_energy_kJ_per_mol": -355.7, "B3LYP-D4_zero_point_energy_kJ_per_mol": 267.4, "symmetry_number": 8, "searched": {"relaxations by the learned potential": 132, "constitutions ranked by DFT": 7, "forms that DFT began to relax": 6}, "B3LYP-D4_harmonic_wavenumbers_cm⁻¹": "69 80 98 143 148 161 170 172 180 183 195 201 226 248 306 326 345 357 365 394 413 430 449 619 646 654 690 1574 1581 1589 1592 3722 3722 3723 3726 3799 3799 3800 3800", "B3LYP-D4_atoms_Å": "V 0.000 0.000 0.000; Cl -0.666 -1.287 -1.841; Cl 0.645 1.290 1.840; O -1.926 0.677 0.197; O 1.918 -0.690 -0.197; O -0.440 -1.556 1.287; O 0.404 1.565 -1.282; H -2.541 0.603 -0.553; H 2.531 -0.652 0.558; H 0.126 -1.709 2.063; H 0.351 1.415 -2.242; H -2.428 0.457 1.001; H 1.184 2.126 -1.126; H -0.651 -2.429 0.915; H 2.433 -0.476 -0.995", "its_clusters_with_outer_waters": [{"hydrogen_bonds_given_to_the_outer_waters": 8, "hydrogen_bonds_taken_from_them": 5, "ωB97M-V_charge_on_them_e": 0.58, "B3LYP-D4_bonds_to_the_centre_Å": {"Cl": [2.431, 2.431], "H₂O": [1.986, 2.006, 2.014, 2.038]}, "ωB97M-V_chemical_potential_less_that_with_no_outer_waters_kJ_per_mol": -56.1}], "the_first_cluster's_B3LYP-D4_atoms_Å": "V 0.000 0.000 0.000; Cl -0.051 -0.460 -2.387; Cl 0.061 0.550 2.367; O -2.006 -0.017 -0.008; O 2.006 -0.165 0.067; O -0.053 -1.993 0.419; O 0.073 1.936 -0.438; H -2.464 -0.430 -0.784; H 2.398 -0.576 0.896; H 0.158 -2.294 1.340; H -0.333 2.303 -1.275; H -2.554 -0.282 0.807; H 0.187 2.657 0.246; H -0.845 -2.527 0.093; H 2.530 -0.553 -0.692; O 3.018 -1.447 2.151; H 2.241 -1.929 2.513; H 3.319 -0.874 2.873; O -3.239 -1.387 -1.989; H -2.797 -1.250 -2.843; H -4.188 -1.278 -2.161; O 0.650 -2.752 2.905; H 0.209 -2.286 3.633; H 0.674 -3.687 3.167; O -2.653 -3.385 2.254; H -2.490 -3.509 1.291; H -1.764 -3.334 2.640; O 3.514 -1.416 -1.735; H 2.931 -2.199 -1.847; H 3.572 -1.019 -2.617; O 0.441 3.645 1.548; H 0.333 2.943 2.218; H -0.294 4.258 1.709; O 1.383 -3.281 -1.763; H 1.130 -3.028 -0.853; H 0.916 -2.605 -2.291; O -2.083 -3.409 -0.452; H -2.574 -2.807 -1.053; H -1.671 -4.109 -1.019; O -3.524 -0.773 1.955; H -3.239 -1.698 2.156; H -3.320 -0.248 2.763; O -0.966 2.668 -2.760; H -0.950 1.770 -3.138; H -1.907 2.902 -2.713; O -0.681 -5.174 -2.000; H -0.458 -6.013 -1.568; H 0.143 -4.637 -1.960; O -2.687 0.867 4.026; H -1.788 0.853 3.639; H -2.587 0.446 4.895"}], "run_times": ["a search by a learned potential (OrbMol-v2, with a cheap continuum), with single points and forces by B3LYP-D4 in C-PCM water in PySCF, 2 runs (18 to 20 atoms): 260 to 280 s each on 8 vCPUs (AMD EPYC).", "relaxation of the likeliest forms by B3LYP-D4 in C-PCM water, in PySCF, 2 runs (18 to 20 atoms): 959 to 1,395 s each on 8 vCPUs (AMD EPYC).", "a search by a learned potential (OrbMol-v2, with a cheap continuum), with single points by B3LYP-D4 in C-PCM water in PySCF (3 atoms): 18 s on 8 vCPUs (AMD EPYC).", "relaxation of the likeliest forms by B3LYP-D4 in C-PCM water, in PySCF (3 atoms): 17 s on 4 vCPUs (AMD EPYC).", "vibrations by B3LYP-D4 in C-PCM water, in PySCF (3 atoms): 5 s on 4 vCPUs (AMD EPYC).", "def2-TZVPD single points in PySCF, in four functionals in SMD water, and in ωB97M-V also in C-PCM and a vacuum, 9 runs (1 to 20 atoms): 9 to 611 s each on 4 vCPUs (AMD EPYC).", "vibrations by B3LYP-D4 in C-PCM water, in PySCF, 3 runs (15 to 20 atoms): 318 to 724 s each on 16 vCPUs (AMD EPYC, Intel Xeon).", "a search of outer waters by a learned potential (OrbMol-v2, with a cheap continuum), 5 runs (37 to 53 atoms): 419 to 1,002 s each on 32 vCPUs (AMD EPYC).", "relaxation with outer waters by B3LYP-D4 in C-PCM water, in PySCF, 5 runs (37 to 53 atoms): 310 to 1,644 s each on 16 vCPUs (AMD EPYC, Intel Xeon).", "vibrations with outer waters by B3LYP-D4 in C-PCM water, in PySCF, 9 runs (37 to 53 atoms): 642 to 2,341 s each on 32 vCPUs (AMD EPYC, Intel Xeon).", "def2-TZVPD single points in PySCF, in three functionals in SMD water, 2 runs (51 to 53 atoms): 1,285 to 1,533 s each on 16 vCPUs (AMD EPYC).", "single point by B3LYP-D4 in C-PCM water, in PySCF (1 atoms): 11 s on 4 vCPUs (AMD EPYC).", "def2-TZVPD single points in PySCF, in three functionals in SMD water, 3 runs (37 atoms): 535 to 639 s each on 8 vCPUs (AMD EPYC, Intel Xeon)."]}